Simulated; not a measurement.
{"material": "amorphous Zr₀.₆Ge₀.₄O₂ on 4H-SiC", "family": "amorphous insulators on GaN and silicon carbide", "design": {"channel": "4H-SiC", "host": "Zr", "guest": "Ge", "share": 0.4, "nitrogen": 0}, "what": "one cell of amorphous Zr₀.₆Ge₀.₄O₂", "formula": "Zr21Ge14O70", "method": "Quenched from the melt with the learned potential PET-MAD, which also gave the vibrations, and relaxed with its cell in r²SCAN (our DFT code). The gap with vibrations is from one snapshot, so its difference from the gap at rest is noisy. A gap is at Γ. It passes over one filled level for every 20 anions, and up to as many empty ones that are spread over fewer than ten atoms. The optical permittivity is from r²SCAN in VASP.", "check_against_measurements": {"summary": "Barriers for holes were compared with 18 photoemission values from three groups, mostly of simple oxides on GaN. A change of insulator within one group's values was 0.63 eV off, against 1.03 eV for predicting no change, but among the metal oxides alone it was hardly better than predicting no change. Barriers for electrons failed the same check (1.6 eV off, no better than no change), and oxynitrides, the interface's own dipole and the other properties are unchecked.", "properties": {"barrier for holes": {"bar": "missed, with an error in a change of 0.63 eV, where 0.5 was allowed and predicting no change gives 1.03", "least_change_taken_as_resolved": "0.65 eV"}}, "failed": {"barrier for electrons": "an error in a change of 1.63 eV, against a bar of 0.50 and 1.60 for predicting no change"}}, "known_limit": "Against 12 measured cases on GaN and SiC, ten of this method's conduction edges were within about 0.8 eV, as often high as low. MgO's was about 3 eV too low, and that of an oxide of Al and Ti 1.5 eV too high. So a change in the barrier for electrons between insulators was no better than predicting none.", "caveats": ["By our own rule, a cell is partly crystallised if its cations' strongest Bragg peak is over half a perfect crystal's. Glassy ones have 0.15 to 0.4 of it, and some lie between.", "The hybrid's gaps of these glasses can miss those of real films by about 2 eV either way. Silica's is 9.9 eV against a measured 8.9 (Afanas'ev and Stesmans, 2000), and MgO's barriers on GaN are 2.3 eV for holes and 0.1 for electrons, against a measured 1.2 and 2.8 (Supardan and colleagues, 2019)."], "quench_ps": 14.4, "partly_crystallised": false, "density_g_cm3": 4.502, "optical_permittivity_zz": 3.637, "gap_ev": {"r2scan": 4.161, "hse06": 5.286, "dielectric_dependent_pbe0": 6.298, "dielectric_dependent_pbe0_with_vibrations": 5.726}, "cations": {"Ge": {"anions_around": 4.214, "median_bond_angstrom": 1.764}, "Zr": {"anions_around": 6.19, "median_bond_angstrom": 2.128}}, "largest_force_left_ev_angstrom": 0.045, "structure_from_learned_potential": {"lattice_angstrom": [[11.443, 0.0, 0.0], [0.0, 11.443, 0.0], [0.0, 0.0, 11.443]], "sites_fractional": [["O", 0.4055, 0.4348, 0.031], ["O", 0.631, 0.5899, 0.7175], ["O", 0.0596, 0.227, 0.3016], ["O", 0.269, 0.6744, 0.9212], ["O", 0.9386, 0.8172, 0.2899], ["O", 0.131, 0.4956, 0.8148], ["Ge", 0.2693, 0.8186, 0.8756], ["Zr", 0.6112, 0.8081, 0.5269], ["Zr", 0.2981, 0.505, 0.8906], ["Ge", 0.5127, 0.0436, 0.3766], ["Ge", 0.9832, 0.552, 0.4262], ["Ge", 0.5641, 0.9079, 0.83], ["Zr", 0.734, 0.5471, 0.8537], ["O", 0.4045, 0.5305, 0.7649], ["O", 0.6169, 0.6142, 0.9887], ["O", 0.8465, 0.1914, 0.3679], ["Zr", 0.8856, 0.0912, 0.0488], ["O", 0.0393, 0.0515, 0.6498], ["O", 0.8435, 0.6707, 0.8727], ["Zr", 0.2066, 0.0136, 0.1148], ["O", 0.524, 0.2543, 0.6412], ["O", 0.6699, 0.3655, 0.9497], ["Zr", 0.5227, 0.325, 0.4773], ["Ge", 0.8026, 0.3574, 0.0376], ["O", 0.5604, 0.8756, 0.001], ["O", 0.4449, 0.2491, 0.8653], ["O", 0.412, 0.8508, 0.8184], ["O", 0.0483, 0.2857, 0.7733], ["O", 0.9429, 0.4405, 0.3198], ["O", 0.7659, 0.7911, 0.5945], ["Zr", 0.1822, 0.8038, 0.3822], ["Zr", 0.7736, 0.3394, 0.3099], ["O", 0.8987, 0.2455, 0.9385], ["Zr", 0.0389, 0.3854, 0.9203], ["O", 0.364, 0.0715, 0.0276], ["O", 0.4763, 0.7321, 0.1599], ["O", 0.4583, 0.7251, 0.6047], ["O", 0.5197, 0.0021, 0.2309], ["Ge", 0.4738, 0.6666, 0.2966], ["O", 0.985, 0.8284, 0.7488], ["O", 0.1967, 0.4082, 0.2968], ["O", 0.8998, 0.0038, 0.4598], ["O", 0.7089, 0.8657, 0.8356], ["Zr", 0.9235, 0.1593, 0.7633], ["O", 0.2226, 0.5213, 0.5648], ["O", 0.2, 0.9058, 0.9747], ["O", 0.5837, 0.6948, 0.3931], ["Ge", 0.3962, 0.2161, 0.7208], ["O", 0.4837, 0.9277, 0.4687], ["O", 0.8864, 0.8937, 0.0493], ["Ge", 0.4933, 0.5835, 0.6535], ["O", 0.8662, 0.6408, 0.4373], ["O", 0.3521, 0.0769, 0.6789], ["Zr", 0.144, 0.3883, 0.6478], ["O", 0.7241, 0.4405, 0.158], ["O", 0.5105, 0.2419, 0.1074], ["O", 0.0442, 0.3946, 0.0983], ["O", 0.7502, 0.1682, 0.7478], ["O", 0.5978, 0.333, 0.3099], ["O", 0.8003, 0.0128, 0.215], ["Ge", 0.777, 0.0458, 0.3713], ["O", 0.0518, 0.8315, 0.5216], ["O", 0.2637, 0.1887, 0.1833], ["O", 0.7218, 0.8947, 0.3947], ["O", 0.6952, 0.1199, 0.0075], ["O", 0.7204, 0.7606, 0.1639], ["Zr", 0.0126, 0.1487, 0.4657], ["Zr", 0.288, 0.5146, 0.4109], ["Zr", 0.379, 0.9106, 0.6331], ["Zr", 0.8696, 0.8408, 0.8746], ["O", 0.9147, 0.0274, 0.8787], ["O", 0.2076, 0.8962, 0.2402], ["Ge", 0.0786, 0.9022, 0.6593], ["Zr", 0.6338, 0.2063, 0.8603], ["O", 0.8366, 0.255, 0.1502], ["Ge", 0.8345, 0.8581, 0.19], ["O", 0.5393, 0.0533, 0.8692], ["Ge", 0.0602, 0.3652, 0.2415], ["O", 0.8102, 0.4243, 0.7365], ["O", 0.0519, 0.0829, 0.0905], ["O", 0.3302, 0.6864, 0.356], ["Ge", 0.8432, 0.3831, 0.5967], ["O", 0.4576, 0.515, 0.2664], ["O", 0.9098, 0.2428, 0.5925], ["Zr", 0.5465, 0.4149, 0.1437], ["O", 0.289, 0.3211, 0.7077], ["O", 0.1632, 0.0736, 0.4165], ["O", 0.877, 0.4697, 0.9643], ["O", 0.9768, 0.4663, 0.5583], ["O", 0.2689, 0.8718, 0.5047], ["O", 0.215, 0.3418, 0.9537], ["Zr", 0.5362, 0.0516, 0.0673], ["O", 0.1387, 0.278, 0.5115], ["O", 0.1141, 0.6194, 0.3835], ["O", 0.7354, 0.3852, 0.4872], ["Zr", 0.2468, 0.2175, 0.3634], ["Zr", 0.8773, 0.8152, 0.467], ["Ge", 0.6002, 0.7411, 0.0701], ["O", 0.6442, 0.1151, 0.4155], ["O", 0.216, 0.8606, 0.7277], ["O", 0.4836, 0.4941, 0.5284], ["O", 0.4196, 0.1587, 0.4069], ["O", 0.5584, 0.918, 0.673], ["O", 0.3565, 0.3508, 0.432], ["Zr", 0.3449, 0.2558, 0.032]]}, "structure_after_r2scan": {"lattice_angstrom": [[11.574, 0.121, 0.048], [0.121, 11.399, -0.119], [0.048, -0.119, 11.333]], "sites_fractional": [["O", 0.4046, 0.4335, 0.0295], ["O", 0.6317, 0.5926, 0.7143], ["O", 0.0578, 0.2257, 0.3024], ["O", 0.2705, 0.6714, 0.9162], ["O", 0.936, 0.8161, 0.289], ["O", 0.1309, 0.4967, 0.8174], ["Ge", 0.271, 0.8154, 0.8721], ["Zr", 0.6152, 0.8064, 0.5269], ["Zr", 0.3013, 0.4989, 0.8854], ["Ge", 0.5149, 0.0404, 0.3773], ["Ge", 0.9862, 0.5537, 0.4287], ["Ge", 0.5629, 0.9043, 0.8312], ["Zr", 0.7344, 0.5513, 0.8522], ["O", 0.4107, 0.5288, 0.7626], ["O", 0.6187, 0.6133, 0.9896], ["O", 0.8435, 0.193, 0.3688], ["Zr", 0.8841, 0.0913, 0.0501], ["O", 0.0407, 0.0527, 0.6515], ["O", 0.8447, 0.6712, 0.8644], ["Zr", 0.2049, 0.0141, 0.1138], ["O", 0.5194, 0.255, 0.636], ["O", 0.6678, 0.3624, 0.9569], ["Zr", 0.5162, 0.3207, 0.471], ["Ge", 0.804, 0.3596, 0.0382], ["O", 0.5559, 0.8722, 0.0009], ["O", 0.4454, 0.2511, 0.8647], ["O", 0.4115, 0.8501, 0.8172], ["O", 0.046, 0.2883, 0.7733], ["O", 0.9442, 0.4416, 0.3227], ["O", 0.7678, 0.7941, 0.597], ["Zr", 0.1853, 0.8062, 0.3799], ["Zr", 0.7736, 0.3446, 0.3111], ["O", 0.8981, 0.2474, 0.9393], ["Zr", 0.0383, 0.3902, 0.9215], ["O", 0.3643, 0.0708, 0.0287], ["O", 0.4785, 0.7323, 0.1656], ["O", 0.4591, 0.725, 0.6019], ["O", 0.5271, 0.9972, 0.2307], ["Ge", 0.4743, 0.6618, 0.2999], ["O", 0.9885, 0.8273, 0.7451], ["O", 0.1938, 0.4055, 0.2984], ["O", 0.8968, 0.0077, 0.465], ["O", 0.7086, 0.8682, 0.8384], ["Zr", 0.9217, 0.1622, 0.7636], ["O", 0.2205, 0.5203, 0.5675], ["O", 0.2004, 0.9063, 0.9712], ["O", 0.5862, 0.6899, 0.3928], ["Ge", 0.3956, 0.2195, 0.7196], ["O", 0.4861, 0.9259, 0.469], ["O", 0.8862, 0.892, 0.0473], ["Ge", 0.4957, 0.5838, 0.6502], ["O", 0.8697, 0.644, 0.4416], ["O", 0.3525, 0.08, 0.6774], ["Zr", 0.1417, 0.3897, 0.6495], ["O", 0.7243, 0.4441, 0.1611], ["O", 0.508, 0.2395, 0.106], ["O", 0.0388, 0.3938, 0.1], ["O", 0.7495, 0.1698, 0.7487], ["O", 0.6008, 0.3298, 0.3073], ["O", 0.8001, 0.0132, 0.2172], ["Ge", 0.7755, 0.0492, 0.3751], ["O", 0.0545, 0.835, 0.5182], ["O", 0.2589, 0.1892, 0.1829], ["O", 0.7237, 0.8961, 0.398], ["O", 0.6947, 0.1167, 0.0091], ["O", 0.7209, 0.7626, 0.1625], ["Zr", 0.0112, 0.1475, 0.4635], ["Zr", 0.2846, 0.5142, 0.4117], ["Zr", 0.3802, 0.9103, 0.6321], ["Zr", 0.8692, 0.842, 0.8698], ["O", 0.9116, 0.028, 0.8762], ["O", 0.2105, 0.8943, 0.2357], ["Ge", 0.0816, 0.9031, 0.659], ["Zr", 0.6319, 0.2033, 0.8632], ["O", 0.8372, 0.2563, 0.1504], ["Ge", 0.8338, 0.8577, 0.1887], ["O", 0.5386, 0.0521, 0.8702], ["Ge", 0.0598, 0.3634, 0.2426], ["O", 0.8116, 0.4233, 0.7392], ["O", 0.0482, 0.0789, 0.0914], ["O", 0.3305, 0.6832, 0.3574], ["Ge", 0.8462, 0.3872, 0.5963], ["O", 0.4588, 0.5111, 0.2637], ["O", 0.9102, 0.2448, 0.5927], ["Zr", 0.5494, 0.4114, 0.138], ["O", 0.2875, 0.3268, 0.7153], ["O", 0.1617, 0.0699, 0.4128], ["O", 0.8734, 0.4731, 0.9656], ["O", 0.9789, 0.4684, 0.5615], ["O", 0.2721, 0.8749, 0.5014], ["O", 0.2135, 0.3416, 0.9558], ["Zr", 0.5358, 0.0514, 0.0679], ["O", 0.1376, 0.2745, 0.5138], ["O", 0.1153, 0.6196, 0.3856], ["O", 0.7421, 0.3956, 0.4865], ["Zr", 0.244, 0.2144, 0.3653], ["Zr", 0.8794, 0.8188, 0.4695], ["Ge", 0.5997, 0.7417, 0.0734], ["O", 0.6406, 0.1156, 0.4211], ["O", 0.2183, 0.8608, 0.725], ["O", 0.4836, 0.4929, 0.5232], ["O", 0.4182, 0.1562, 0.4015], ["O", 0.5584, 0.9149, 0.6736], ["O", 0.3514, 0.3492, 0.4336], ["Zr", 0.3424, 0.2555, 0.0333]]}, "run_times": ["r²SCAN and HSE06 on the channel's crystal in our DFT code (8 atoms): 8 s on 16 vCPUs (Intel Xeon).", "melt, quench and vibrations of the glass with PET-MAD, 6 runs (105 atoms): 1,960 to 2,184 s each on 4 vCPUs (AMD EPYC).", "r²SCAN relaxation of the glass in our DFT code, 6 runs (105 atoms): 187 to 581 s each on 16 vCPUs (AMD EPYC, Intel Xeon).", "levels of the glass in our DFT code, once with HSE06 and twice with dielectric-dependent PBE0, 6 runs (105 atoms): 316 to 490 s each on 16 vCPUs (AMD EPYC).", "melt and quench of the insulator on the channel with PET-MAD, 10 runs (279 atoms): 527 to 1,954 s each on 16 vCPUs (AMD EPYC, Intel Xeon).", "r²SCAN relaxation of the stack in our DFT code, 10 runs (375 atoms): 231 to 490 s each on 16 vCPUs (Intel Xeon)."]}